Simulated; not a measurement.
{"formula": "Sc2Pt2Sn", "space_group": "P4/mbm", "property": "electric field gradients and quadrupole couplings", "method": {"name": "r²SCAN", "program": "dft", "known_error": "These runs use's own PAW data, which differ from the ground state's."}, "notes": ["The gradients are for atoms at rest. Vzz is the tensor's principal value of largest size. A coupling is the size of eQVzz/h, for the isotope's tabulated quadrupole moment Q (Stone, IAEA, INDC(NDS)-0833, 2021).", "Spin–orbit coupling is left out, which can move the gradients at and beside Pt and Sn. In our tests it moved some heavy elements' by next to nothing, and Bi's in Bi₂Se₃ by over half.", "We haven't compared a gradient at Pt with measurement, so the known error doesn't cover it."], "caution": "Some of these results are doubtful; see the notes after them.", "structure": {"cell": {"a": 7.56, "c": 3.328}, "sites": [["Sc", "4g", 0.1655, 0.6655, 0], ["Pt", "4h", 0.3686, 0.8686, 0.5], ["Sn", "2b", 0, 0, 0.5]], "relaxed_in": "r²SCAN", "starting_structure": "a calculated one from the Alexandria database"}, "values": {"sites": {"Sc": {"Vzz_1e21_V_per_m2": 4.22, "asymmetry": 0.28, "isotope": "45Sc", "quadrupole_coupling_size_MHz": 22.4, "highest_NQR_line_MHz": 4.77}, "Pt": {"Vzz_1e21_V_per_m2": 26.4, "asymmetry": 0.57, "Vzz_axis": "along c"}, "Sn": {"Vzz_1e21_V_per_m2": 8.65, "asymmetry": 0.0}}}, "ground_state": {"method": "r²SCAN", "program": "dft", "energy_above_hull_meV_per_atom": 35, "magnetic_order": "none"}, "notes_on_the_results": {"notes": ["By Löwdin's projections in the DFT code, Pt's d orbitals hold 9.07 electrons, and dxy + dx²−y² − (dxz + dyz)/2 − dz² is 0.00, with z along the axis of Vzz. These counts move charge from anions to cations, so they compare only between sites with like neighbours, and to about 0.03 electron. A positive imbalance makes Vzz more positive, but uneven p orbitals, which aren't counted, often outweigh it.", "The gradient at Pt is what is left of large parts that cancel.", "At Sc and Sn, a coarser mesh of k-points may change the gradient by up to a quarter, or by 0.04 × 10²¹ V/m² where it is small."]}, "run_times": {"this_property": ["r²SCAN single point with electric field gradients (10 atoms, 2,106 k-points): 51 s on 4 vCPUs (Intel Xeon).", "r²SCAN single point with electric field gradients on a coarser k-mesh as a check (10 atoms, 980 k-points): 96 s on 4 vCPUs (Intel Xeon).", "r²SCAN single point (10 atoms, 450 k-points): 15 s on 4 vCPUs (AMD EPYC).", "Together these used 11 vCPU-minutes."]}}